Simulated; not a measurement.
{"formula": "Na2Ag2HfSe4", "space_group": "C2/m", "property": "spin–orbit splittings at the band edges", "method": {"name": "r²SCAN with spin–orbit coupling", "program": "dft", "known_error": "In our tests on 11 semiconductors with no atom heavier than tellurium, r²SCAN's split-off energies were typically 5% under the measured ones (in Carrier and Wei, arXiv:cond-mat/0403409), while its gaps are usually too narrow, and its spin splittings have had only one test against measurement (Sakano et al., arXiv:1205.3005)."}, "notes": ["The bands, and so the gap, were made self-consistent with spin–orbit coupling, with no atom moved.", "The crystal has an inversion, which with time reversal keeps every level twofold, so no band's spins are split.", "The remaining notes are on the crystal's structure and ground state.", "r²SCAN puts Cu's and Ag's filled d levels too high, so such a compound's gap is typically 0.6 to 1.1 eV too narrow, and can close."], "structure": {"cell": {"a": 15.444, "b": 3.983, "c": 7.71, "beta": 117.86}, "sites": [["Na", "4i", 0.1508, 0, 0.554], ["Ag", "4i", 0.3214, 0, 0.0463], ["Hf", "2a", 0, 0, 0], ["Se", "4i", 0.1987, 0, 0.2128], ["Se", "4i", 0.49, 0, 0.748]], "relaxed_in": "r²SCAN", "starting_structure": "a calculated one from the Alexandria database"}, "values": {"r²SCAN_gap_without_the_coupling_eV": 0.67, "r²SCAN_gap_with_the_coupling_eV": 0.65, "valence_top_at": "Γ", "conduction_bottom_at": "Γ", "valence_spin_splitting_meV": 0, "valence_spin_splitting_coefficient_α_eV_Å": 0, "conduction_spin_splitting_meV": 0, "conduction_spin_splitting_coefficient_α_eV_Å": 0}, "ground_state": {"method": "r²SCAN", "program": "dft", "energy_above_hull_meV_per_atom": 73, "magnetic_order": "none"}, "notes_on_the_results": {"notes": ["Without the coupling, neither edge is a threefold level that lies clear of the other bands, so no split-off energy is given."]}, "run_times": {"this_property": ["r²SCAN+SOC single point with band energies (9 atoms, 80 k-points, with a search for the band edges over many further k-points): 31 s on 16 vCPUs (Intel Xeon)."]}}